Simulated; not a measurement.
{"formula": "ZnNiF6", "space_group": "R-3", "property": "lattice thermal conductivity", "of": {"temperature_K": 300}, "method": {"name": "the phonons' Boltzmann equation with three-phonon, four-phonon and isotope scattering, and wave-like tunnelling between branches, on forces from r²SCAN+U", "program": "The DFT code, phono3py 4.13 and FourPhonon 1.3, with our own scripts for the force constants", "known_error": "In our test of r²SCAN near 300 K on 44 crystals that are bonded in three dimensions, it lay typically 13% above single crystals' measured values and 50% above polycrystals', and one in ten was off by a factor of 2."}, "notes": ["The crystal is taken as perfectly ordered, and any mixing of its elements on one kind of site, as in a solid solution, would usually lower the conductivity, and greatly if their masses differ widely.", "The conductivity is a mean over directions, for the perfect lattice as it is at 0 K, whether or not that survives to this temperature.", "The force constants were fitted to the forces in 170 randomly displaced supercells, with Born charges found by perturbation theory with r²SCAN+U.", "The strongest bonds set the cubic forces' share, which says little of a loosely held atom.", "The carriers' medians are weighted by the heat that each mode carries, and that of the free path needn't be the product of the other two. These medians follow whichever modes still carry the heat, so more scattering can raise them.", "Branches are counted from the lowest at each wavevector.", "The phonons' mesh has 1,089 wavevectors, and a listed mode's share of the heat is that of all its equivalent wavevectors together. The modes nearest Γ also stand for the longer waves that the mesh misses, so their shares, and those of the lowest frequencies, depend on the mesh.", "Tunnelling between branches is in the conductivity, and is left out of the shares of the heat and of the medians.", "Wavevectors q are in the reciprocal axes of the conventional cell.", "The remaining notes are on the crystal's structure and ground state.", "In a compound of low-spin Fe, Co or Ni without moments, the gap in r²SCAN+U can be too wide as well as too narrow."], "structure": {"cell": {"a": 4.839, "c": 13.084}, "sites": [["Zn", "3a", 0, 0, 0], ["Ni", "3b", 0, 0, 0.5], ["F", "18f", 0.0175, 0.3087, 0.5788]], "relaxed_in": "r²SCAN+U (U = 2.4 eV on Ni)", "starting_structure": "a calculated one from the Materials Project"}, "values": {"conductivity_W_per_m_K": 6.5, "conductivity_by_axis_W_per_m_K": {"a": 5.7, "b": 5.7, "c": 8.0}, "isotopically_pure_conductivity_W_per_m_K": 6.5, "conductivity_in_100_nm_grains_W_per_m_K": 4.7, "conductivity_by_axis_within_one_100_nm_grain_W_per_m_K": {"a": 4.2, "b": 4.2, "c": 5.7}, "frequency_below_which_heat_is_carried_in_100_nm_grains_cm-1": {"50%": 73, "90%": 151}, "percent_of_heat_by_the_lowest_three_branches_in_100_nm_grains": 86, "lattice_thermal_diffusivity_mm2_per_s": 2.2, "isochoric_heat_capacity_MJ_per_m3_K": 3.0, "heat_carriers": {"median_free_path_nm": 24, "median_speed_km_per_s": 3.2, "median_lifetime_ps": 7.8, "percent_of_heat_capacity_that_carries_half_the_heat": 1.4}, "frequency_below_which_heat_is_carried_cm-1": {"50%": 63, "90%": 118}, "percent_of_heat_by_frequency_cm-1": {"0 to 20": 7, "20 to 40": 22, "40 to 60": 19, "60 to 80": 19, "80 to 100": 19, "100 to 120": 5, "120 to 140": 2, "140 to 160": 2, "160 to 180": 1, "180 to 200": 1, "over 200": 5}, "percent_of_heat_by_branch": {"1": 41, "2": 33, "3": 16, "4": 1, "5": 2, "6": 2, "7 to 24": 5}, "modes_that_carry_the_most_heat": [{"branch": 1, "at": "q = (1/11, 0, 0)", "equivalent_wavevectors": 6, "frequency_cm-1": 19, "speed_km_per_s": 3.9, "lifetime_ps": 69, "percent_of_heat": 6.9}, {"branch": 2, "at": "q = (1/11, 0, 0)", "equivalent_wavevectors": 6, "frequency_cm-1": 24, "speed_km_per_s": 4.7, "lifetime_ps": 33, "percent_of_heat": 4.9}, {"branch": 3, "at": "q = (1/11, 0, 0)", "equivalent_wavevectors": 6, "frequency_cm-1": 33, "speed_km_per_s": 5.3, "lifetime_ps": 16, "percent_of_heat": 2.9}, {"branch": 2, "at": "q = (0, 1/11, 1/3)", "equivalent_wavevectors": 6, "frequency_cm-1": 31, "speed_km_per_s": 3.7, "lifetime_ps": 25, "percent_of_heat": 2.3}, {"branch": 1, "at": "q = (1/11, 0, 1/3)", "equivalent_wavevectors": 6, "frequency_cm-1": 25, "speed_km_per_s": 2.2, "lifetime_ps": 57, "percent_of_heat": 1.9}, {"branch": 1, "at": "q = (0, 1/11, 1/3)", "equivalent_wavevectors": 6, "frequency_cm-1": 26, "speed_km_per_s": 2.5, "lifetime_ps": 45, "percent_of_heat": 1.9}, {"branch": 3, "at": "q = (0, 0, 1/3)", "equivalent_wavevectors": 2, "frequency_cm-1": 45, "speed_km_per_s": 5.1, "lifetime_ps": 22, "percent_of_heat": 1.7}, {"branch": 1, "at": "q = (1/11, 1/11, 0)", "equivalent_wavevectors": 6, "frequency_cm-1": 28, "speed_km_per_s": 2.6, "lifetime_ps": 40, "percent_of_heat": 1.4}], "heat_capacity_weighted_anharmonic_linewidth_percent_of_frequency": 2.6, "cubic_forces_at_classical_thermal_displacements_percent_of_harmonic": 17, "four_phonon_percent_of_heat_carrying_phonons_scattering": 9, "tunnelling_percent_of_conductivity": 4}, "ground_state": {"method": "r²SCAN+U", "program": "dft", "energy_above_hull_meV_per_atom": 0, "magnetic_order": "none"}, "notes_on_the_results": {"notes": ["The conductivity would be 10% higher without four-phonon scattering, and 1% higher in the relaxation-time approximation.", "Our own correction for the longest sound waves, which phono3py's mesh samples poorly, gives 11% of the conductivity.", "The grains' walls are taken to scatter every phonon. The conductivity in grains includes 0.27 W/(m K) of tunnelling, which was calculated again with the walls' scattering added to the modes' widths. The values by axis within one grain include tunnelling.", "Tunnelling isn't calculated again for the mean values without four-phonon scattering and with one isotope of each element, but is held at 0.27 W/(m K).", "By the fitted force constants, the lowest optical mode at Γ is 148 cm⁻¹, with 100% of its kinetic energy on F; and the lowest mode of the waves that double the cell, at q = (0, 1/2, 1), is 78 cm⁻¹, moving the atoms mostly perpendicular to c, with 41% of its kinetic energy on F, 35% on Zn and 24% on Ni. A mode can be low because its atoms are heavy, so these shares needn't show which atom is held most loosely.", "A separate calculation of its harmonic spectrum, by frozen waves, found no imaginary mode at its own wavevectors."]}, "run_times": {"this_property": ["Drawing of randomly displaced supercells: 2 s on 4 vCPUs (Intel Xeon).", "r²SCAN+U single point, 174 runs: from 6 s (24 atoms, 12 k-points) to 21 s (40 atoms, 12 k-points) on 4 vCPUs (AMD EPYC), summing to 36 min.", "r²SCAN+U DFPT permittivity and Born charges with their ground state (8 atoms, 196 k-points, further k-points of its own for the field's response): 15 s on 16 vCPUs (AMD EPYC).", "phono3py and FourPhonon, phonon Boltzmann transport with three-phonon scattering and randomly sampled four-phonon processes, after a fit of force constants to given forces (8 atoms, 1,089 three-phonon q-points): 2.8 min on 16 vCPUs (Intel Xeon).", "Together these used 3.2 vCPU-hours."]}}